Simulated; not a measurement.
{"formula": "Co9Si4B2", "space_group": "I-42m", "property": "magnetic ground state among collinear orders", "method": {"name": "r²SCAN", "program": "dft", "known_error": "On metals of V to Ni other than oxides and halides in our tests, it told rightly whether a magnet has a net moment or is an antiferromagnet in 82 of 96, made strong magnets' net moments 14% too large on average, and gave moments to 13 of 22 that have no magnetic order. Its competing phases and elements may have used one too. Put on one zero, their energies agreed within 0.13 meV per atom in nine of ten, but about one magnetic run in fifty ended in another state."}, "notes": ["The moments are spins alone, and a site's is that within a sphere whose radius is about 0.4 of its atom's shortest bond.", "A label such as Co1 counts that element's sites, in the structure's order.", "The polarisation is averaged over about 0.1 eV.", "Moments that are too large can reverse the polarisation's sign, as they do in iron.", "In our tests r²SCAN made most magnetic metals' net moments too large, a few by over half. A weak moment can be several times too large, and even a large one may not be real."], "caution": "Some of these results are doubtful; see the notes after them.", "structure": {"cell": {"a": 8.479, "c": 4.151}, "sites": [["Co", "2a", 0, 0, 0], ["Co", "16j", 0.0774, 0.2947, 0.2437], ["Si", "8i", 0.1553, 0.1553, 0.7068], ["B", "4c", 0, 0.5, 0]], "relaxed_in": "r²SCAN", "starting_structure": "a calculated one, made by putting other elements into a structure from the Materials Project or the Crystallography Open Database and relaxing it with the learned potential PET-OMat"}, "values": {"magnetic_order": "ferromagnetic", "kind_of_order_is_decided_in_this_method": true, "net_moment_μB_per_formula_unit": 6.37, "magnetisation_T": 0.5, "site_moments_μB": {"Co1": 0.39, "Co2": 0.85, "Si": -0.04, "B": -0.03}, "spin_polarisation_at_fermi_level_percent": 17, "list_of_orders": [{"order": "parallel spins", "energy_meV_per_magnetic_atom": 0}, {"order": "spins opposed in none of the Co2–Co2 pairs at 2.41 Å, none at 2.58 Å and all at 2.61 Å (0.9 μB on only 8/9 of the Co)", "energy_meV_per_magnetic_atom": 47}, {"order": "spins opposed in none of the Co2–Co2 pairs at 2.41 Å, all at 2.58 Å, none at 2.61 Å and all of the Co1–Co1 pairs at 6.34 Å", "energy_meV_per_magnetic_atom": 58}, {"order": "spins opposed in all of the Co2–Co2 pairs at 2.41 Å, all at 2.58 Å and none at 2.61 Å (0.7 μB on only 8/9 of the Co)", "energy_meV_per_magnetic_atom": 65}]}, "ground_state": {"method": "r²SCAN", "program": "dft", "energy_above_hull_meV_per_atom": 0}, "notes_on_the_results": {"notes": ["By their coarse meshes of k-points, the list's energies can be several meV off.", "This is the lowest state found from 11 collinear starts. The list's distances and energies, per magnetic atom, are from rougher runs with fewer k-points, on the structure relaxed from parallel spins. With the two compared states relaxed and with the full k-points, the best other state lies 44 meV per magnetic atom higher. The list leaves out further states, from +107 up. The atoms that count as magnetic here are 8/9 of the Co."]}}